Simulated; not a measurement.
{"formula": "HfTiMo", "space_group": "Amm2", "property": "magnetic ground state among collinear orders", "method": {"name": "r²SCAN", "program": "dft", "known_error": "On metals with no moment on V to Ni or in an f shell in our tests, it told rightly whether a magnet has a net moment or is an antiferromagnet in 4 of 7, gave moments to 7 of 18 that have no magnetic order, and made weak magnets' moments several times too large. Its competing phases and elements may have used any of our builds. Put on one zero, their energies agreed within 0.13 meV per atom in nine of ten, but about one magnetic run in fifty ended in another state."}, "notes": ["The moments are spins alone, and a site's is that within a sphere whose radius is about 0.4 of its atom's shortest bond.", "A label such as Hf1 counts that element's sites, in the structure's order.", "The values with spin–orbit coupling rest on a further run, with no atom moved and the spins started along c. All the others leave it out."], "caution": "Some of these results are doubtful; see the notes after them.", "values": {"magnetic_order": "antiferromagnetic", "kind_of_order_is_decided_in_this_method": false, "net_moment_μB_per_formula_unit": 0.0, "site_moments_μB": {"Hf1": [0.07, -0.07], "Ti1": [0.33, -0.33], "Ti2": [0.39, -0.39], "Mo1": [0.19, -0.19]}, "with_spin_orbit": {"sizes_of_spin_moments_μB": {"Ti": 0.35, "Mo": {"from": 0.0, "to": 0.2}}}, "without_it_on_the_same_k_points": {"sizes_of_spin_moments_μB": {"Ti": 0.36, "Mo": {"from": 0.0, "to": 0.2}}}, "list_of_orders": [{"order": "the ground state's order (spins opposed in all of the Mo1–Ti1 pairs at 2.67 Å, none of the Ti1–Ti1 pairs at 4.40 Å and none at 4.48 Å)", "energy_meV_per_magnetic_atom": -1.7}, {"order": "spins opposed in none of the Ti1–Ti1 pairs at 4.40 Å and all at 4.48 Å (0.1 μB on Mo)", "energy_meV_per_magnetic_atom": -0.5}, {"order": "parallel spins (0.2 μB on Hf and 0.1 μB on Mo)", "energy_meV_per_magnetic_atom": 0}]}, "structure": {"cell": {"a": 8.917, "b": 5.403, "c": 9.066}, "sites": [["Hf", "4c", 0.1961, 0, 0], ["Hf", "4c", 0.3197, 0, 0.3339], ["Ti", "4c", 0.2483, 0, 0.6642], ["Ti", "4d", 0, 0.2432, 0.2524], ["Mo", "2a", 0, 0, 0.4958], ["Mo", "2b", 0.5, 0, 0.8339], ["Mo", "4e", 0.5, 0.2445, 0.0809]], "relaxed_in": "r²SCAN", "starting_structure": "a calculated one from the Alexandria database"}, "ground_state": {"method": "r²SCAN", "program": "dft", "energy_above_hull_meV_per_atom": 51}, "notes_on_the_results": {"notes": ["By their coarse meshes of k-points, the list's energies can be several meV off.", "The magnetic order is undecided, since the lowest states are too close to rank with confidence. One of them has a net moment of 0.8 μB per formula unit, and the values are for another. Spins are parallel out to 4.49 Å, and opposed in all of the Ti2–Ti2 pairs at 4.53 Å and in all of the Ti1–Ti2 pairs at 4.53 Å. DFT often gives a metal weak moments that the real one lacks, so this one's may not be real.", "This is the lowest state found from 35 collinear starts. The list's distances and energies, per Ti, are from rougher runs with fewer k-points, on the structure relaxed from parallel spins. With the two compared states relaxed and with the full k-points, this state lies 2.9 meV per Ti below parallel spins. The list leaves out further states, from +3.0 up."]}}